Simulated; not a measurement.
{"formula": "CsRb2Ba2Br7", "space_group": "Imm2", "property": "band gap", "method": {"name": "HSE06, without phonons or spin–orbit coupling, but for the values that name the coupling", "program": "dft"}, "notes": ["Coordinates of k are in the reciprocal axes of the conventional cell."], "caution": "The crystal's structure or ground state is in some doubt; see the notes after the results.", "values": {"band_gap_eV": 5.32, "gap_type": "indirect", "valence_top_at": "zone-boundary point k = (0.5, 0, 0.5)", "conduction_bottom_at": "Γ", "least_direct_gap_eV": 5.49, "least_direct_gap_at": "Γ", "band_gap_with_spin_orbit_eV": 5.26}, "structure": {"cell": {"a": 6.528, "b": 26.142, "c": 6.42}, "sites": [["Cs", "2a", 0, 0, 0], ["Rb", "4d", 0, 0.2405, 0.4082], ["Ba", "4d", 0, 0.3862, 0.9188], ["Br", "2b", 0, 0.5, 0.7723], ["Br", "4d", 0, 0.1045, 0.4204], ["Br", "4d", 0, 0.265, 0.908], ["Br", "4d", 0, 0.3751, 0.4145]], "relaxed_in": "r²SCAN+rVV10", "starting_structure": "a calculated one from the Alexandria database"}, "ground_state": {"method": "r²SCAN+rVV10", "program": "dft", "energy_above_hull_meV_per_atom": 115, "band_gap_eV": 4.67, "magnetic_order": "none"}, "notes_on_the_results": {"notes": ["The gap with spin–orbit coupling is HSE06's, less the 0.06 eV that the coupling takes from the gap in r²SCAN on this structure.", "The remaining notes are on the crystal's structure and ground state.", "The crystal's relaxation moved far from the starting structure."], "on_the_method": {"known_error": "In our tests on ten ionic halides to which it gave 4 to 6 eV, HSE06 was 1.1 to 2.6 eV narrower than the measured band gap."}}, "run_times": {"this_property": ["HSE06 single point with band energies (12 atoms, 9 k-points, bands at 5 k-points): 19 s on 16 vCPUs (Intel Xeon).", "r²SCAN single point, 2 runs (12 atoms): 23 s (64 k-points) and 35 s (24 k-points) on 4 vCPUs (Intel Xeon).", "r²SCAN single point with band energies (12 atoms, 24 k-points, bands at 41 k-points): 14 s on 16 vCPUs (Intel Xeon).", "r²SCAN single point with band energies (12 atoms, 24 k-points, bands at 14 k-points): 63 s on 4 vCPUs (Intel Xeon).", "r²SCAN+SOC single point with band energies (12 atoms, 24 k-points, with a search for the band edges over many further k-points): 1.8 min on 16 vCPUs (Intel Xeon).", "Together these used 46 vCPU-minutes.", "Of these, the runs added for a study of the band edges with spin–orbit coupling (methods run: r²SCAN, r²SCAN+SOC) used 41 vCPU-minutes.", "A calculation may also rest on runs that weren't added for it."]}}